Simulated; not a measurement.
{"formula": "CuMoO4", "space_group": "P-1", "property": "orbital make-up of the electronic states", "method": {"name": "r²SCAN+U (U = 3 eV on Cu and 2.7 eV on Mo), with Löwdin's projections of the states", "program": "our DFT code", "known_error": "In our tests on eleven compounds of Cr to Ni, VASP's U, which acts on other orbitals than our DFT code's, gave the d states 1 to 9 points more of the valence edge, in one made the lowest empty state another band's, and moved the d states' centre up by up to 0.4 eV and the anion's p down by up to 0.6 in the five where those were compared, while another choice of orbitals often changes a share by 10 to 60% of itself."}, "notes": ["Our DFT code projects the states on free atoms' orbitals, made orthogonal by Löwdin's method, and our own script averages over energy, so counts and shares are approximate.", "A shell's centre is the mean energy of the middle 80% of its filled states, over all its element's atoms, and its marks are the means around their 10% and 90% points. Its count includes its share of the bonds, so a formally empty shell has one too.", "What a shell has below the lowest energy that is counted, as in the 2s bands of N, O and F, is left out, so its count can be short.", "Energies are from the valence-band top, and states are counted down to −12 eV. A shell may have gaps between its marks, so its centre is a mean and needn't be a level. Weight in a distant band can pull a mark far out, and the centre too.", "The U lowers the filled states of the shell that it acts on and raises the empty ones, so these figures depend on its size.", "The shares of the highest filled and the lowest empty state are means over any states that are degenerate with them. Those within 0.3 eV can differ, since a flatter band nearby can outweigh that state.", "The rest of the states lies in shells that aren't named, such as most elements' outer s, or in no orbital, as between the atoms. Most metals' empty p shells aren't projected on, so their neighbours' counts and shares take in part of that weight.", "The remaining notes are on the crystal's structure and ground state.", "A crystal with this formula and space group has been made, but this one began from another, predicted structure, and needn't have the same arrangement of atoms.", "In our tests on ten oxides and oxychlorides of divalent Cu, the gap in r²SCAN with a U missed measured ones by 0.4 eV on average, and was from 1.0 too narrow to 0.4 too wide.", "r²SCAN+U can choose the wrong magnetic order, or give one to a crystal that really has none."], "caution": "The crystal's structure or ground state is in some doubt; see the notes after the results.", "structure": {"cell": {"a": 5.154, "b": 5.308, "c": 5.804, "alpha": 113.42, "beta": 92.65, "gamma": 95.43}, "sites": [["Cu", "2i", 0.2398, 0.0426, 0.1491], ["Mo", "2i", 0.2425, 0.4445, 0.7951], ["O", "2i", 0.0734, 0.7341, 0.2161], ["O", "2i", 0.1557, 0.7675, 0.7982], ["O", "2i", 0.3459, 0.2618, 0.5016], ["O", "2i", 0.4044, 0.3032, 0.0252]], "relaxed_in": "r²SCAN+U (U = 3 eV on Cu and 2.7 eV on Mo)", "starting_structure": "a calculated one from the Open Quantum Materials Database"}, "values": {"filled_shells": {"Cu 3d": {"electrons_per_atom": 9.2, "centre_eV": -3.22, "lower_mark_eV": -5.4, "upper_mark_eV": -1.2}, "Mo 4d": {"electrons_per_atom": 3.3, "centre_eV": -4.17, "lower_mark_eV": -5.9, "upper_mark_eV": -2.0}, "O 2p": {"electrons_per_atom": 4.8, "centre_eV": -2.67, "lower_mark_eV": -5.4, "upper_mark_eV": -0.6}}, "shares_within_0.3_eV_of_the_valence_band_top_percent": {"O 2p": 76, "Cu 3d": 19, "Mo 4d": 2, "the rest": 3}, "shares_within_0.3_eV_of_the_conduction_band_bottom_percent": {"Cu 3d": 58, "O 2p": 23, "Mo 4d": 13, "the rest": 6}, "shares_of_the_highest_filled_state_percent": {"O 2p": 76, "Cu 3d": 19, "Mo 4d": 1, "the rest": 3}, "shares_of_the_lowest_empty_state_percent": {"Cu 3d": 55, "O 2p": 22, "Mo 4d": 16, "the rest": 7}}, "ground_state": {"method": "r²SCAN+U", "program": "our DFT code", "energy_above_hull_meV_per_atom": 32, "magnetic_order": "antiferromagnetic"}, "notes_on_the_results": {"notes": ["The remaining notes are on the crystal's structure and ground state.", "The crystal lies 32 meV per atom above another structure of this formula, a measured one (COD 1535336) in space group P-1 too but with its atoms arranged differently.", "The electrons with a U may settle in several states, and this is the lowest that a search found in this cell."]}, "run_times": {"this_property": ["Our DFT code, r²SCAN+U single point with density of states (24 atoms, 75 k-points, 660-point k-mesh for the density of states, spin-polarised): 5.6 min on 16 vCPUs (AMD EPYC)."]}}